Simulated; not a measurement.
{"step": "Hf(NH3)F* → Hf(NH3)* + F*", "face": "HfN(100)", "about": "Part of a network of reactions for the thermal atomic layer deposition of HfN on itself. The slab was cut from the crystal at rev-vdW-DF2's lattice (a = 4.529 Å), and is 6.9 Å thick, with its lowest 50% of atoms held and Hf and N outermost. In rev-vdW-DF2 it had the lowest surface energy of 6 endings with the film's own formula, of 6 low-index faces that aren't polar, each in its smallest cell. In rev-vdW-DF2's tests of this slab with Cl, CO and an adatom, a finer k-mesh than the energies' moved an energy of adsorption by up to 0.02 eV (1.1%), a wider cell (where the site was the same) by 0.01 eV (0.6%), and more held layers by 0.07 eV (3.0%), where the percentages are of those energies' mean size. Its low work function can bring the program's warning of density in the vacuum, but 7.5 Å more vacuum moved the energies of NH₃, NH₂ and Br by at most 0.001 eV (0.1% of their binding). Vibrations are taken on a rigid slab, so by the reduced mass the stretch of a bond to one of its N, other than H's, can be a quarter or more too low.", "method": "Plane-wave PAW DFT in our DFT code. rev-vdW-DF2 made the structures and vibrations, from starts that learned potentials proposed, and r²SCAN+rVV10, optB88-vdW and RPBE are single points on those structures. optB88-vdW is close kin to rev-vdW-DF2, so their agreement shows little, and RPBE has no dispersion, so it binds large fragments too weakly. A star marks what is adsorbed. Each fragment is alone in its cell on a clean face, where a film that grows is crowded and rough. Energies are electronic, with no zero-point energy unless they say so. The slab is Hf40N40, with its lowest 40 atoms held, in a cell of 1.03 nm² by 25 Å, with a dipole correction. Its k-mesh is 2×2 shifted for structures and 3×3 for energies, which are extrapolated from a Gaussian smearing of 0.2 eV. Each energy had a search for lower electronic states. rev-vdW-DF2's also tested for a magnet, and the other methods have spin only where it found one. Wavenumbers are with the slab held still, so by the reduced mass the stretch of a bond to one of its atoms is too low, by up to about half where that atom is much the lighter. Reactants and products are each at their lowest found, and apart, from runs that aren't among those timed here. Atoms count as bonded within 1.22 times the sum of their covalent radii plus 0.1 Å, and hollows of different stacking aren't told apart.", "search": "The learned potential PET-MAD began 18 scans and 40 guesses with the bonds half made, and refined the lowest, which it also tried at 24 other places. Another learned potential climbed from 32 copies of the lowest tops. DFT tried 2 of the lowest paths, and a lower one may exist. Moves between sites and conformers are taken to be faster than the step. One calculator jumped between all these structures, which is the likely cause of any warning on its trajectory's energy.", "known_errors": ["Against 15 barriers of small molecules on Ru, Rh, Ir and NiAl, derived from measurements (three are those of functionals that match molecular beams, one of them RPBE), the mean absolute error was 0.41 eV (46% of the mean size) in rev-vdW-DF2, 0.50 (55%) in r²SCAN+rVV10, 0.35 (39%) in optB88-vdW and 0.16 (18%) in RPBE. On average rev-vdW-DF2 put the 7 from the gas 0.56 eV (77%) too low, the 5 splittings on the surface 0.29 eV (31%) too low and the 3 recombinations 0.28 eV (22%) too high. In rev-vdW-DF2, 29 differences between them of over 0.2 eV (0.87 on average) were 58% off, and 86% had the right sign. So rev-vdW-DF2 missed our pass mark (0.2 eV and 25%, with differences under 50% off and 85% right in sign). RPBE met it. Trends between faces are barely tested. No measured case had a halogen, a precursor or a large ligand, or was on Mo or a silicide.", "In all 26 whole reactions that were checked against tabulated enthalpies (of metal halides, carbonyls and RuO₄), all four methods put the way from the gaseous precursor to the film too far uphill, by a mean 1.6 to 1.9 eV a molecule (47% to 57% of the mean size). Their spread doesn't show this error, and how it's shared among the steps is unknown.", "A random 162 steps were searched again on PET-MAD alone, about three times as hard and from another seed. In rev-vdW-DF2 its top was over 0.1 eV lower (about 14% of a typical barrier) in 24, and that much higher in 11. Only 10 of the lower ones were converged saddles that lead to the products, and those were at most 0.5 eV lower.", "As a test of the program alone, VASP made r²SCAN+rVV10 single points on the same structures for 1099 steps of smaller fragments without spin. Its barriers differed from our DFT code's by a mean 0.004 eV (0.6% of their mean size), and by at most 0.03."], "outcome": "The top is a saddle that was converged on DFT's forces, with a negative curvature along its mode. DFT relaxations from its two sides gave the structures before and after it. Those could stop at 0.05 eV/Å, so either may be a shelf and no true minimum.", "top_above_the_reactants_eV": {"rev-vdW-DF2": 1.08, "r²SCAN+rVV10": 0.94, "optB88-vdW": 1.02, "RPBE": 1.02, "range": "0.14 eV, 14% of their mean size (0.14 eV without RPBE)"}, "reaction_energy_eV": {"rev-vdW-DF2": 0.66, "r²SCAN+rVV10": 0.46, "optB88-vdW": 0.59, "RPBE": 0.4, "range": "0.26 eV, 49% of their mean size (0.20 eV without RPBE)", "signs": "agree"}, "rates": {"about": "By transition-state theory, at kT/h over the highest in free energy of the top and the two sides, with no tunnelling, diffusion or count of equivalent paths. Where two fragments meet, a constant is per site, and is to be multiplied by both coverages. The adsorbate's atoms vibrate harmonically on a rigid slab, with imaginary modes and those under 50 cm⁻¹ raised to that, which understates the entropy of what is loosely bound.", "°C": [200, 300, 400], "forward": {"rev-vdW-DF2_zero_point_change_to_the_top_eV": 0.01, "rev-vdW-DF2_prefactor_over_the_top_at_300_°C_per_s": "8.6e+11", "log10_rate_constant_per_s": {"rev-vdW-DF2": [0.3, 2.3, 3.8], "r²SCAN+rVV10": [1.8, 3.6, 4.8], "optB88-vdW": [1.0, 2.9, 4.2], "RPBE": [1.0, 2.9, 4.3], "range": [1.5, 1.3, 1.0], "range_without_RPBE": [1.5, 1.3, 1.0]}}, "backward": {"rev-vdW-DF2_zero_point_change_to_the_top_eV": 0.01, "rev-vdW-DF2_prefactor_over_the_top_at_300_°C_per_s": "2.3e+11", "log10_rate_constant_per_s": {"rev-vdW-DF2": [6.8, 7.6, 8.1], "r²SCAN+rVV10": [6.2, 7.1, 7.7], "optB88-vdW": [6.7, 7.5, 8.0], "RPBE": [4.7, 5.9, 6.7], "range": [2.1, 1.7, 1.4], "range_without_RPBE": [0.6, 0.5, 0.4]}}}, "in_rev-vdW-DF2": {"apart": {"Hf(NH3)F*": "Hf to 4 Hf and 1 N; F to 1 Hf", "Hf(NH3)*": "Hf to 4 Hf and 1 N", "F*": "F to 1 Hf"}, "along_the_path": {"before": {"eV_against_the_top_on_the_structures_mesh": -1.06, "parting_Hf1–F2_Å": 2.05, "bonded": "Hf to 4 Hf and 1 N; F to 1 Hf"}, "top": {"eV_against_the_top_on_the_structures_mesh": 0.0, "parting_Hf1–F2_Å": 3.45, "bonded": "Hf to 4 Hf and 1 N; F to 2 Hf"}, "after": {"eV_against_the_top_on_the_structures_mesh": -0.55, "parting_Hf1–F2_Å": 4.53, "bonded": "Hf to 4 Hf and 1 N; F to 1 Hf"}}, "at_the_top": {"bonds_to_the_slab_Å": {"Hf1–N(s)": [2.1], "Hf1–Hf(s)": [3.04, 3.06, 3.12, 3.12], "F2–Hf(s)": [2.25, 2.57]}, "own_bonds_Å": {"Hf1–N3": 2.33, "N3–H4": 1.05, "N3–H5": 1.03, "N3–H6": 1.03}, "bader_charge_e": -0.3, "bader_charges_e": {"Hf1": 0.51, "F2": -0.82, "N3": -1.18, "H4": 0.47, "H5": 0.36, "H6": 0.36}, "work_function_eV": {"clean": 2.87, "with_it": 2.3}, "d_band_centre_of_the_bonded_atoms_when_clean_eV": 1.44, "moment_of_the_cell_μB": 1.32, "largest_move_of_a_slab_atom_Å": 0.23, "wavenumbers_cm-1": "60i 53 82 86 149 167 224 250 287 325 484 617 1210 1562 1602 2997 3349 3418", "structure_Å": "Hf1 0.00 0.00 2.03; F2 -3.38 0.65 1.86; N3 -1.49 0.15 3.82; H4 -2.37 0.28 3.25; H5 -1.41 0.97 4.43; H6 -1.61 -0.67 4.42; Hf(s) -2.07 1.05 0.07; Hf(s) -1.00 -2.01 -0.05; Hf(s) 2.11 -0.99 -0.04; Hf(s) 1.03 2.11 -0.03; N(s) 0.04 0.05 -0.06; Hf(s) -4.98 0.07 -0.07"}}, "run_times": ["a search for a fragment's poses with the learned potential PET-MAD (86 atoms): 391 s on 16 vCPUs (Intel Xeon).", "a search for a step's saddles with the learned potential PET-MAD (86 atoms): 1,273 s on 16 vCPUs (Intel Xeon).", "rev-vdW-DF2 search for a saddle and its ends in our DFT code, with the learned potential PET-MAD choosing the steps (86 atoms): 5,689 s on 16 vCPUs (Intel Xeon).", "rev-vdW-DF2 relaxation of a slab in our DFT code (80 atoms): 41 s on 16 vCPUs (AMD EPYC).", "rev-vdW-DF2 single point on a slab in our DFT code, with a search for lower electronic states, 3 runs (80 to 86 atoms): 50 to 641 s each on 16 vCPUs (AMD EPYC, Intel Xeon).", "r²SCAN+rVV10 single point on a slab in our DFT code, with a search for lower electronic states, 2 runs (80 to 86 atoms): 185 to 1,198 s each on 16 vCPUs (AMD EPYC, Intel Xeon).", "optB88-vdW single point on a slab in our DFT code, with a search for lower electronic states, 2 runs (80 to 86 atoms): 68 to 1,336 s each on 16 vCPUs (AMD EPYC, Intel Xeon).", "RPBE single point on a slab in our DFT code, with a search for lower electronic states, 2 runs (80 to 86 atoms): 60 to 512 s each on 16 vCPUs (AMD EPYC).", "searches for saddles and their ends with a learned potential, and not DFT (86 atoms): 23 s on one shared H100.", "rev-vdW-DF2 force constants of an adsorbate by finite differences in our DFT code (86 atoms): 1,347 s on 16 vCPUs (Intel Xeon)."]}